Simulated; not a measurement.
{"formula": "BaIn(BO3)F2", "space_group": "P6_3/m", "property": "vacancy", "of": {"defect": "Ba vacancy", "charge": 0}, "method": {"name": "r²SCAN supercell, relaxed in a fixed cell", "program": "dft", "known_error": "In 25 pure metals the vacancy's energy was 0.3 eV from the measured one on average and up to 1.1 eV off, and five vacancies other than O's in compounds with a gap were 0.2 to 1.1 eV too low; no alloy or metallic compound was checked, and of magnetic compounds only two oxides, whose O vacancies were 0.3 and 0.9 eV too high."}, "notes": ["It is in a supercell of 64 atoms that repeats every 10.0 Å.", "In the compound the chemical potential of Ba is at most its element's, and wherever it is lower, the vacancy costs less by as much.", "Only the neutral defect was calculated, though in a crystal with a gap a charged one may cost less.", "The remaining notes are on the crystal's structure and ground state.", "The gap in r²SCAN is typically 20 to 30% too narrow, by our tests."], "caution": "Some of these results are doubtful; see the notes after them.", "structure": {"cell": {"a": 5.022, "c": 9.76}, "sites": [["Ba", "2b", 0, 0, 0], ["In", "2c", "1/3", "2/3", 0.25], ["B", "2d", "2/3", "1/3", 0.25], ["O", "6h", 0.3673, 0.0962, 0.25], ["F", "4f", "1/3", "2/3", 0.0336]], "relaxed_in": "r²SCAN", "starting_structure": "a calculated one from the Open Quantum Materials Database"}, "values": {"formation_energy_with_its_atom_put_in_its_element_eV": 11.2, "the_same_with_no_atom_moved_eV": 13.24, "element_as": "bcc Ba (space group Im-3m)", "change_of_net_moment_muB": 2.0}, "ground_state": {"method": "r²SCAN", "program": "dft", "energy_above_hull_meV_per_atom": 66, "magnetic_order": "none"}, "notes_on_the_results": {"notes": ["Relaxing moves the nearest atoms: 6 F by 0.09 Å outwards on average; 6 O by 0.07 Å outwards on average. The distances that shorten by 0.4 Å or more, to under 3.6 Å, are 6 In–O from 2.95 to 2.38 Å and 6 F–O from 3.63 to 3.20 Å.", "The crystal's gap in r²SCAN is 4.42 eV, and the vacancy leaves 2.0 empty states in it, about 0.5 eV above the valence band.", "Many real oxides, nitrides and halides trap a hole on one or two anions beside a cation's vacancy, and a functional without exact exchange tends to spread it. So such a vacancy's empty levels may lie much deeper in the gap, and nothing here shows that it is a shallow acceptor.", "One Ba lies 7.0 Å away, about as far as the supercell reaches, yet its bond to one F, which is 5.4 Å from the defect, goes from 2.92 to 3.09 Å. So the distortion may be that of the defect and its copies together, and a lone one's may differ. A learned potential (PET-OMat) gave DFT its first guess, and found no other low minimum by pushing the atoms around this vacancy. From the undistorted crystal, DFT reached the same energy. Four further starting structures for DFT had a new bond between two of the vacancy's anions. Those gave no clearly lower form. Also relaxed: the same site from a starting structure with bonded anions, 1.22 eV higher (its largest move is O's 1.32 Å, its shortest new contact is O–O at 1.46 Å and its highest filled level lies about 0.3 eV above the valence band); the same site from a starting structure with bonded anions, 1.86 eV higher (its largest move is F's 2.35 Å and its shortest new contact is F–O at 1.44 Å); the same site from a starting structure with bonded anions, 2.06 eV higher (its largest move is F's 1.10 Å and its shortest new contact is F–O at 1.57 Å)."]}, "run_times": {"this_property": ["The learned potential PET-OMat, relaxations of a supercell with a vacancy (63 atoms, 1 defect position): 85 s on 16 vCPUs (AMD EPYC).", "r²SCAN relaxation in a fixed cell, 10 runs (8 k-points): from 15 s (63 atoms, 7 steps) to 83 s (63 atoms, 14 steps) on 16 vCPUs, summing to 6.1 min.", "r²SCAN single point, 21 runs (63 atoms, spin-polarised): from 14 s to 77 s (both of those: 8 k-points) on 16 vCPUs, summing to 12 min.", "r²SCAN single point, 2 runs (16 atoms): 13 s (32 k-points) and 17 s (64 k-points) on 4 vCPUs (Intel Xeon).", "Together these used 5.3 vCPU-hours.", "Its runs, timed or not, include those on the perfect crystal, but not any shared ones behind its element's energy."]}}